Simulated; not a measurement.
{"property": "binding of a point defect to a dislocation", "host": "SiC", "host_structure": "4H", "dislocation": "basal 30° Shockley partial", "burgers_vector": "1/3⟨1-100⟩, 1.78 Å long", "line": "⟨11-20⟩", "glide_plane": "(0001)", "core": "Si core", "form": "glide set, with its core atoms paired along the line", "defect": "O in place of C", "series": ["Substitutes for C, and its vacancy, at the basal 30° Shockley partial (Si core) in 4H-SiC, by defect", "O in place of C at the dislocations of 4H-SiC, by dislocation"], "definition": "The defect's energy in the perfect crystal less that at its best place found at the core, each over the same cell without it, so that a positive value means attraction. The defect is defined by the atoms added and removed, and may take any shape. The main value has the Fermi level at the middle of each method's own gap, and on each side the charge that HSE06 makes stable there, among those found. The cores' own bands keep their filling.", "cell": "A periodic cell of 896 atoms, 12.3 Å long along the line, has two straight dislocations of opposite sign, joined by a ribbon of single Shockley stacking fault. Each lies 17 Å from the nearest other, and the cell was strained to cancel its mean stress, except along the line. The two cores are chemically unlike. One dislocation takes the defect.", "method": "Plane-wave PAW DFT in our DFT code, at 0 K, with no vibrations or spin–orbit coupling. Every run has a cutoff of 330 eV (the middle of its fade, and below the program's default for many elements) and Gaussian smearing of 0.01 eV. r²SCAN relaxed the structures, at its own lattice. The values in HSE06 and a dielectric-dependent r²SCAN hybrid (15.1% exact exchange, which is 1/ε∞ in r²SCAN) are single points on those. Each supercell's energy follows our DFT code's search for lower electronic states, magnetic ones included. The reference is a perfect supercell of 896 atoms with the same length along the line. Forces are under 0.02 eV/Å, at the k-point (¼, ¼, ¼). Charged cells have Kumagai and Oba's correction, with r²SCAN's static permittivity (a mean of 10.0), and the two cells are aligned by the potential at the atoms farthest from the cores. A charge counts only where our own test finds its carriers bound to the defect, and not spread through the cell or along a core. A carrier that only a hybrid's own relaxation would trap is missed.", "search": "At the core the learned potential PET-MAD made 68 relaxations, from unlike sites and from random leaps. At each charge of the main search another learned potential relaxed 48 starts. DFT relaxed 24 structures: the lowest of those and some sites picked for their strain or bonding, and at other charges its own lowest and some with a bond opened. The perfect crystal was searched likewise, with 15 in DFT.", "known_errors": "This kind of calculation missed its small check against measurements. In Si, r²SCAN binds neutral O 44% and neutral B 90% more strongly than measured, and neutral Au 53% more weakly, though measurements average over sites. A weaker check of sites, mostly against images of nitride alloys, passed with 9 of 10: in eight cases in GaN, AlN and diamond (four from one experiment) r²SCAN puts the solute on the observed side of the core, as its size alone would, and in GaN it picks the dislocation that gathers more Al, but not the one that gathers more Mg. Binding energies in other hosts, and the charge levels, are unchecked. In 15 repeats, a cell with 1.8 times the atoms changed r²SCAN's binding by 0.025 eV (3%) on average, and by up to 0.08 eV (20%) for a charged dopant in GaAs. In 5, a longer line changed it by 0.016 eV (1%) on average. In 29 random cases, two searches from different seeds, one twice as wide and neither with exchanges of atoms, gave main values within 0.05 eV in 25. For a vacancy and an interstitial in SiC they differed by 0.6 and 0.7 eV (19 and 66%). In 6 cases the energy at some charge differed by over 0.1 eV, so the other charges and the levels are less sure. On 67 bindings in 14 semiconductors, r²SCAN in VASP differed by 0.024 eV (2%) on average, and at most by 0.18 eV (43%), for Cu in InP. That leaves out five in which VASP ended in another spin state, and those in which it gave no value. In 58 tests of r²SCAN, PBEsol and RPBE on small cells, these settings gave forces within 0.5% of those at 600 eV with the default cores.", "charge": {"at_the_core": 1, "in_the_perfect_crystal": 2}, "binding_energy_eV": {"r²SCAN": 0.63, "HSE06": 0.48, "dielectric-dependent r²SCAN hybrid": 0.64}, "agreement": "All find attraction. They span 0.16 eV, or 27% of their mean size.", "by_charge": {"+2": {"r²SCAN at the core": "3 Si at 1.81–1.93 Å, 0.0 μB", "r²SCAN in the perfect crystal": "4 Si at 2.00–2.03 Å, 0.0 μB", "binding_eV": {"r²SCAN": 0.49, "HSE06": 0.47}}, "+1": {"r²SCAN at the core": "3 Si at 1.81–1.86 Å, 1.0 μB", "r²SCAN in the perfect crystal": "3 Si at 1.83–1.85 Å, 1.0 μB", "binding_eV": {"r²SCAN": 1.03, "HSE06": 1.03}}, "0": {"r²SCAN at the core": "2 Si at 1.65–1.66 Å, 0.0 μB", "r²SCAN in the perfect crystal": "2 Si at 1.67–1.68 Å, 0.0 μB", "binding_eV": {"r²SCAN": 1.71, "HSE06": 1.72}}, "−2": {"r²SCAN at the core": "leaves electrons in a band", "r²SCAN in the perfect crystal": "leaves electrons in a band"}}, "charge_levels": {"about": "Transitions between the charges that count, in eV above the perfect crystal's valence edge, so with no shallow, hydrogen-like ones. HSE06 has only the charges that r²SCAN makes stable in or near its gap, at the core or in the crystal. The core's are given only within the window in which the clean core stays neutral, as judged by the clean array's bands and by opening a bond to trap two carriers.", "r²SCAN": {"crystal's_gap": 2.61, "in_the_perfect_crystal": {"+2/+1": 1.7, "+1/0": 1.97}, "window": [0.44, 2.44], "at_the_core": {"+2/+1": 1.16, "+1/0": 1.29}, "binding_eV_with_the_Fermi_level_at_the_window's_ends": [0.49, 1.71]}, "HSE06": {"crystal's_gap": 3.14, "in_the_perfect_crystal": {"+2/+1": 2.12, "+1/0": 2.33}, "window": [0.72, 2.96], "at_the_core": {"+2/+1": 1.56, "+1/0": 1.64}, "binding_eV_with_the_Fermi_level_at_the_window's_ends": [0.47, 1.72]}}, "by_place": {"about": "r²SCAN's binding at each unlike place that it relaxed, with the charge 0 there and in the perfect crystal. The crystal has hexagonal and cubic sites, and the reference is the lower, so a place of the other sort includes their difference.", "columns": ["x from the core's middle (Å)", "y", "the clean site's volume (% over the crystal's)", "nearest atoms", "binding (eV)"], "rows": [[2.1, -0.9, -0.2, "2 Si at 1.65–1.66 Å", 1.71], [-1.5, -0.7, 4.9, "2 Si at 1.66–1.67 Å", 1.64], [1.6, -0.7, 6.8, "2 Si at 1.67–1.68 Å", 1.51], [1.3, -0.1, -0.2, "2 Si at 1.62–1.64 Å", 1.51], [-1.3, 0.0, -2.2, "2 Si at 1.62–1.63 Å", 1.5], [0.1, -3.2, 7.5, "3 Si at 1.78–1.85 Å", 1.22], [0.1, -3.1, 7.4, "3 Si at 1.79–1.83 Å", 1.21], [0.6, 5.0, -3.8, "2 Si at 1.67–1.68 Å", 0.36], [-7.0, -10.9, -0.5, "2 Si at 1.68 Å", 0.11, "between the dislocations"]]}, "structures_in_r²SCAN": {"about": "Of the main states. Atoms are given in Å from the guest, with z along the line, and at the core y normal to (0001). The crystal's nearest neighbours are 1.89 Å apart. A Löwdin charge depends on its basis, and suits only a comparison of the two places.", "clean_core": {"period_ang": 6.16, "in_6.16_ang_of_line": {"rings_of_3_4_5_or_7_atoms": {"5": 3}, "atoms_without_their_four_usual_neighbours": {"Si bonded to 3 C and 1 Si": 2}}, "shortest_and_longest_bonds_ang": {"Si–C": [1.83, 1.99], "Si–Si": [2.36, 2.36]}, "least_and_greatest_bond_angle_deg": [91, 124]}, "at_the_core": {"ang_from_the_core's_middle": 3.1, "side": "away from the extra half-plane (stretched)", "clean_site's_Voronoi_volume_percent_over_the_crystal's": 7.5, "clean_site's_neighbours": {"Si": 4}, "electron's_potential_energy_at_the_clean_site_over_the_far_atoms'_eV": -0.31, "nearest_atoms": "3 Si at 1.81–1.86 Å", "ang_off_its_site": 0.58, "host_atoms_that_moved_over_0.3_bonds": 0, "Lowdin_charge_e": -0.72, "moment_added_to_the_cell_muB": 1.0, "guest's_Hirshfeld_moment_muB": 0.07, "charge_correction_eV": 0.07, "atoms": ["O 0.00 0.00 0.00", "Si -1.22 0.81 1.07", "Si -0.25 -1.80 -0.27", "Si 1.69 0.76 -0.01", "C -0.28 0.21 2.67", "C 1.52 -2.39 -0.18", "Si -1.47 0.95 -2.26", "C 2.41 0.14 -1.61", "C -1.20 -2.36 1.21", "C 2.51 0.12 1.50", "C -1.41 2.64 0.68", "C -2.99 0.14 0.96", "C -1.19 -2.28 -1.85", "C 1.77 2.62 0.20", "Si -0.29 -1.72 2.76", "Si 2.44 -1.77 1.41"]}, "in_the_perfect_crystal": {"nearest_atoms": "4 Si at 2.00–2.03 Å", "ang_off_its_site": 0.01, "host_atoms_that_moved_over_0.3_bonds": 0, "Lowdin_charge_e": -0.68, "moment_added_to_the_cell_muB": 0.0, "charge_correction_eV": 0.29, "atoms": ["O 0.00 0.00 0.00", "Si -0.94 0.66 -1.63", "Si -0.94 0.66 1.63", "Si 1.89 0.66 0.00", "Si 0.00 -2.03 0.00", "C -0.88 2.49 -1.52", "C -0.88 2.49 1.52", "C 1.76 2.49 0.00", "C -2.65 -0.01 -1.52", "C -2.65 -0.01 1.52", "C 0.01 -0.01 -3.06", "C 2.65 -0.01 -1.54", "C 2.65 -0.01 1.54", "C 0.01 -0.01 3.06", "C -0.88 -2.51 -1.54", "C -0.88 -2.51 1.54", "C 1.78 -2.51 0.00"]}}, "run_times": ["r²SCAN relaxation of the host alone in the dipole's cell, with a search for lower electronic states, in our DFT code (896 atoms): 552 s on 32 vCPUs (AMD EPYC).", "a search of a defect's sites and shapes, with the learned potential PET-MAD, 2 runs (896 atoms): 713 to 746 s each on 16 vCPUs (AMD EPYC).", "r²SCAN relaxation of the defect in the dipole's cell, with a search for lower electronic states, in our DFT code, 24 runs (896 atoms): 746 to 2,162 s each on 32 vCPUs (AMD EPYC, Intel Xeon).", "relaxations with a learned potential, and not DFT, 8 runs (896 atoms): 8 to 25 s each on one shared H100.", "HSE06 single point of the defect in the dipole's cell, with a search for lower electronic states, in our DFT code, 3 runs (896 atoms): 58 to 62 s each on one H200.", "HSE06 single point of the host alone in the dipole's cell, with a search for lower electronic states, in our DFT code (896 atoms): 57 s on one H200.", "r²SCAN relaxation of carriers that the clean core traps, in the dipole's cell, with a search for lower electronic states, in our DFT code, 2 runs (896 atoms): 548 to 551 s each on 32 vCPUs (AMD EPYC).", "HSE06 single point of carriers that the clean core traps, in the dipole's cell, with a search for lower electronic states, in our DFT code (896 atoms): 56 s on one H200.", "dielectric-dependent r²SCAN hybrid single point of the defect in the dipole's cell, with a search for lower electronic states, in our DFT code (896 atoms): 88 s on one H200.", "dielectric-dependent r²SCAN hybrid single point of the host alone in the dipole's cell, with a search for lower electronic states, in our DFT code (896 atoms): 78 s on one H200.", "r²SCAN relaxation of the host alone in the perfect supercell, with a search for lower electronic states, in our DFT code (896 atoms): 455 s on 32 vCPUs (AMD EPYC).", "r²SCAN relaxation of the defect in the perfect supercell, with a search for lower electronic states, in our DFT code, 15 runs (896 atoms): 647 to 1,820 s each on 32 vCPUs (AMD EPYC, Intel Xeon).", "HSE06 single point of the defect in the perfect supercell, with a search for lower electronic states, in our DFT code, 2 runs (896 atoms): 59 to 62 s each on one H200.", "HSE06 single point of the host alone in the perfect supercell, with a search for lower electronic states, in our DFT code (896 atoms): 61 s on one H200.", "HSE06 single point of the defect in the perfect supercell, with a search for lower electronic states, in our DFT code (896 atoms): 65 s on one H100.", "dielectric-dependent r²SCAN hybrid single point of the defect in the perfect supercell, with a search for lower electronic states, in our DFT code (896 atoms): 83 s on one H200.", "dielectric-dependent r²SCAN hybrid single point of the host alone in the perfect supercell, with a search for lower electronic states, in our DFT code (896 atoms): 88 s on one H100."]}